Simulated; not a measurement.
{"formula": "Nb6MoCr", "space_group": "I4/mmm", "property": "optical response and colour of a metal", "method": {"name": "r²SCAN", "program": "dft", "known_error": "In our tests on 21 metals, its reflectance near 633 nm missed the measured one by 4 percentage points in the median, but by 19 to 28 in copper, TiN and AuAl₂, and in an earlier test by 38 in VN."}, "notes": ["The spectrum is that of independent particles, without local fields or spin–orbit coupling. The free electrons' damping isn't calculated, but taken as 0.1 eV. The transitions between bands are smeared by 0.1 eV, and their lifetimes, which would smooth peaks and dips, are left out.", "A reflectance is a flat surface's at normal incidence, and the colour is that of its mirror reflection in daylight. They and ε are means over polarisations. The film is free-standing and has that mean ε, and the sunlight is AM1.5G. The sphere is far smaller than the wavelength, and a value for a range is a mean over photon energy.", "These are the figures of the magnetic order that is given, and can change much with that order. The plasma energy and colour can be far off if the moments are false.", "The lowest plasmon is taken as the first energy at which ε₁ rises through zero with an ε₂ under 2, or under 5 if that zero is sharp. The strongest peak of energy loss can lie far higher. Over 8 eV ε₁ often grazes zero, so the plasmon can be many eV wide, and another zero could have counted. Its energy hasn't been tested against measurement.", "The remaining notes are on the crystal's structure and ground state.", "r²SCAN puts the magnetic metals Cr, Fe and Co too low in energy beside many of their compounds, so one that has been made can seem unstable, most of all where that element is among its competing phases.", "r²SCAN can give a metal moments that are too large, or that the real one lacks, and can choose the wrong order."], "values": {"unscreened_plasma_energy_of_free_electrons_eV": 6.44, "least_unscreened_plasma_energy_over_polarisations_eV": 5.44, "polarisation_of_plasmon_and_onset": "across c", "lowest_plasmon_eV": 10.68, "interband_onset_eV": null, "reflectance_percent": {"450 nm": 58, "550 nm": 59, "633 nm": 59, "650 nm": 59}, "permittivity_at_633_nm": {"ε1": -2.2, "ε2": 25}, "interband_ε2": {"0.5 eV": 135, "0.75 eV": 53, "1 eV": 33, "1.25 eV": 28, "1.5 eV": 25, "2 eV": 25, "3 eV": 20, "5 eV": 17}, "plasmonic_quality_−ε1/ε2_at_633_nm": 0.09, "colour_CIELAB": {"L*": 81, "a*": 0, "b*": 1, "C*": 1}, "sunlight_absorbed_by_an_opaque_piece_percent": 32, "daylight_through_a_10_nm_film_percent": 17, "width_of_hyperbolic_range_eV": 0.0, "absorption_of_a_small_sphere_in_water_um2_per_um3": {"400 to 700 nm": 11, "700 to 1350 nm": 4.1}, "mean_interband_ε2_from_800_to_2500_nm": 46}, "structure": {"cell": {"a": 4.568, "c": 13.054}, "sites": [["Nb", "4e", 0, 0, 0.2514], ["Nb", "8g", 0, 0.5, 0.1202], ["Mo", "2a", 0, 0, 0], ["Cr", "2b", 0, 0, 0.5]], "relaxed_in": "r²SCAN", "starting_structure": "a calculated one from the Alexandria database"}, "ground_state": {"method": "r²SCAN", "program": "dft", "energy_above_hull_meV_per_atom": 69, "magnetic_order": "ferromagnetic"}, "notes_on_the_results": {"notes": ["The free electrons' plasma energy is 6.44 eV (6.9 across c and 5.4 along c). The plasmon is given for light polarised across c, where the crystal conducts best. With the transitions between bands, the lowest plasmon lies at 10.68 eV, where that polarisation's ε₁ rises through zero and ε₂, with the free electrons' part, is 1.1.", "For light polarised across c, the ε₂ of the transitions between bands is already over 1 at 0.3 eV, the lowest energy that is looked at, so no onset is given. A clear window, in which it stays under 1 just above the plasmon, is looked for only where the plasmon lies under 5 eV.", "The absorption of a small sphere of it in water has no strong, clear peak between 0.5 and 5 eV, but rises to 27 μm² per μm³ by 5 eV. The sphere's plasmon needs ε₁ near −3.5 and a small ε₂.", "From 3.76 eV to 3.92 eV, ε₁ is negative for one polarisation and positive for another, and that is the widest of several such stretches. But to count as hyperbolic it has to be larger in size than ε₂ in both, and no such range is 0.05 eV wide. Within that stretch it comes nearest at 3.84 eV, where ε is −1.1 + 19i across c and 0.25 + 18i along c."]}, "run_times": {"this_property": ["r²SCAN single point with independent-particle optics (8 atoms, 800 k-points, 400-point k-mesh for the optics, 137 bands, k·p interpolation between the k-points, spin-polarised): 4.2 min on 4 vCPUs (Intel Xeon)."]}}